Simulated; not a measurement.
{"formula": "GdRhZn", "space_group": "Pnma", "property": "Bader charges", "method": {"name": "r²SCAN, with Bader's analysis of the density", "program": "our DFT code", "known_error": "In our tests on over 100 crystals, our DFT code's and VASP's mean charges of an element differed by 0.01 e in the median, and by about 0.3 e at most, in perchlorates, where our DFT code's match a calculation with all the electrons."}, "notes": ["A Bader charge is not an oxidation state: in a salt it's usually smaller, and in an alloy it also counts how the atoms share the space.", "Our own script averages the atoms' charges, and gives any maximum of the density on a bond between two like atoms of a non-metal or metalloid to those atoms.", "Electrons between the atoms, as in an electride, count as an atom's unless the density has a maximum there.", "The remaining notes are on the crystal's structure and ground state.", "r²SCAN can choose the wrong magnetic order in a metal."], "caution": "The crystal's structure or ground state is in some doubt; see the notes after the results.", "values": {"mean_charges_e": {"Gd": 1.47, "Rh": -1.39, "Zn": -0.08}, "mean_basin_volumes_Å3": {"Gd": 17.4, "Rh": 23.5, "Zn": 15.9}}, "structure": {"cell": {"a": 6.966, "b": 4.034, "c": 8.089}, "sites": [["Gd", "4c", 0.038, 0.25, 0.1853], ["Rh", "4c", 0.2577, 0.25, 0.8783], ["Zn", "4c", 0.136, 0.25, 0.5633]], "relaxed_in": "r²SCAN", "starting_structure": "a calculated one from the Materials Project"}, "ground_state": {"method": "r²SCAN", "program": "our DFT code", "energy_above_hull_meV_per_atom": 0, "magnetic_order": "antiferromagnetic", "kind_of_order_is_decided_in_this_method": false}, "notes_on_the_results": {"notes": ["The remaining notes are on the crystal's structure and ground state.", "The magnetic order is undecided, since the lowest states are too close to rank with confidence."]}, "run_times": {"this_property": ["Our DFT code, r²SCAN single point with Bader charges (24 atoms, 180 k-points, spin-polarised): 2.1 min on 16 vCPUs (AMD EPYC)."]}}